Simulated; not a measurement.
{"formula": "Fe3F8·2H2O", "space_group": "P-1", "property": "surface energy and band edges", "of": {"face": "(0 1 0)", "terminations": ["F, with Fe at 0.78 Å beneath it as cut", "H, with F at 0.34 Å beneath it as cut"]}, "method": {"name": "r²SCAN+U (U = 2.5 eV on Fe) on a slab, with HSE06 for the band edges that are marked so", "program": "dft"}, "notes": ["The cut isn't flat, but goes round some atoms.", "The slab's two sides differ, so its energy and stress are their means, and any pair of numbers is in the order of the terminations.", "The slab is bare and stoichiometric. A learned potential (PET-OMat) chose its cut and starting positions, from which r²SCAN+U relaxed it, with its middle held.", "The remaining notes are on the crystal's structure and ground state.", "The crystal's structure is within 0.1 Å of space group C2/m.", "In our tests on five chlorides and bromides, the gap in r²SCAN with a U was up to 1.5 eV too narrow. We have tested no fluoride, whose gap may be several eV too narrow.", "r²SCAN+U can choose the wrong magnetic order, or give one to a crystal that really has none.", "With a U, an order of the d orbitals can distort a crystal far more than it really does."], "caution": "Some of these results are doubtful; see the notes after them.", "structure": {"cell": {"a": 5.297, "b": 5.3, "c": 7.389, "alpha": 71.39, "beta": 71.06, "gamma": 89.12}, "sites": [["Fe", "1a", 0, 0, 0], ["Fe", "1e", 0.5, 0.5, 0], ["Fe", "1f", 0.5, 0, 0.5], ["O", "2i", 0.2507, 0.7531, 0.4428], ["H", "2i", 0.1084, 0.8192, 0.3895], ["H", "2i", 0.3149, 0.6068, 0.3929], ["F", "2i", 0.1636, 0.0643, 0.7126], ["F", "2i", 0.1728, 0.6738, 0.0612], ["F", "2i", 0.3035, 0.1938, 0.0023], ["F", "2i", 0.4347, 0.3437, 0.2873]], "relaxed_in": "r²SCAN+U (U = 2.5 eV on Fe)", "starting_structure": "a measured one from the Crystallography Open Database", "slab": {"atoms": 85, "thickness_A": 25.0, "surface_cell": {"a": 5.3, "b": 7.39, "gamma": 108.9}}}, "values": {"mean_surface_energy_J_per_m2": null, "ionisation_energy_eV": null, "electron_affinity_eV": null}, "ground_state": {"method": "r²SCAN+U", "program": "dft", "energy_above_hull_meV_per_atom": 0, "magnetic_order": "ferrimagnetic", "kind_of_order_is_decided_in_this_method": false}, "notes_on_the_results": {"notes": ["Those differ slightly, which adds to the error of any difference between the runs, and can by itself fail a check.", "The slab, or the cell that it's set against, may not have kept the crystal's state of spins and orbitals, since the slab has under a quarter of that cell's gap. So its figures are unreliable, and none is given as a value.", "The cut breaks 8.1 Fe–F (1.93 to 2.10 Å) bonds per nm², besides 2.7 H–F (1.82 Å) contacts, for the two new faces together.", "In the slab's middle, the orbitals that have a U started from the crystal's own filling. Near its faces they went on from a thinner slab's, which had started from that too. The free atoms were slightly shaken. Some or all of the outer Fe ions ended in another filling than the crystal's. The outer ions' other fillings weren't searched, and one may lie lower.", "The remaining notes are on the crystal's structure and ground state.", "The crystal's relaxation began in space group C2/m with 17 atoms in the primitive cell, and didn't keep that symmetry.", "The magnetic order is undecided, since the lowest states are too close to rank with confidence."], "on_the_method": {"known_error": "None applies, since it gives no value."}}, "run_times": {"this_property": ["The learned potential PET-OMat, first guess at the structure, which DFT may not use (17 atoms): 10 s on 4 vCPUs (Intel Xeon).", "The learned potential PET-OMat, screening and relaxations of candidate slabs, 3 runs (at most 96 atoms): from 2.0 min (1 face) to 9.0 min (14 faces) on 16 vCPUs, summing to 14 min.", "r²SCAN+U relaxation in a fixed cell, 10 runs (spin-polarised): from 44 s (17 atoms, 144 k-points, 5 steps) to 24 min (85 atoms, 35 k-points, cell with vacuum, 9 steps) on 16 vCPUs, summing to 57 min.", "r²SCAN+U single point, 14 runs (spin-polarised): from 14 s (17 atoms, 168 k-points) to 18 min (51 atoms, 88 k-points, cell with vacuum) on 16 vCPUs, summing to 53 min.", "r²SCAN+U single point with band energies, 4 runs (spin-polarised): from 12 s (17 atoms, 48 k-points, bands at 1 k-point) to 2.5 min (51 atoms, 36 k-points, bands at 38 k-points, cell with vacuum) on 16 vCPUs (AMD EPYC), summing to 5.5 min.", "HSE06 single point with band energies (17 atoms, 48 k-points, bands at 3 k-points, spin-polarised): 55 s on 16 vCPUs (AMD EPYC).", "HSE06 single point, with its SCF unconverged (51 atoms, 9 k-points, spin-polarised, cell with vacuum): 5.0 min on 16 vCPUs (AMD EPYC).", "HSE06 single point, 2 runs (51 atoms, spin-polarised, cell with vacuum): 79 min (9 k-points) and 7.7 h (12 k-points) on 16 vCPUs.", "r²SCAN+U single point, with its SCF unconverged, 2 runs (spin-polarised, cell with vacuum): 38 min (51 atoms, 121 k-points) and 92 min (85 atoms, 88 k-points) on 32 vCPUs (Intel Xeon).", "r²SCAN+U single point, with its SCF unconverged (85 atoms, 24 k-points, spin-polarised, cell with vacuum): 47 min on 16 vCPUs (AMD EPYC).", "r²SCAN+U single point, out of memory, 2 runs (spin-polarised, cell with vacuum): 9 s (51 atoms, 121 k-points) and 18 s (85 atoms, 88 k-points) on 32 vCPUs (Intel Xeon).", "r²SCAN+U single point, 3 runs (spin-polarised, cell with vacuum): from 32 min (51 atoms, 121 k-points) to 3.3 h (85 atoms, 24 k-points) on 32 vCPUs, summing to 5.4 h.", "r²SCAN+U relaxation in a fixed cell (34 atoms, 25 k-points, spin-polarised, cell with vacuum, 8 steps): 6.3 min on 16 vCPUs (AMD EPYC).", "Together these used 434 vCPU-hours.", "These runs were for 3 cuts of its faces together."]}}